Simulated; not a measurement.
{"material": "A free film of polar orthorhombic (Pca2₁) HfO2 with (011) faces, 8 layers of cations thick, at its crystal's own lattice, with 3 × (O replaced by NH) on each face of the cell", "series": ["A free film of polar orthorhombic (Pca2₁) HfO2 with (011) faces, 8 layers of cations thick, at its crystal's own lattice, with both faces ended alike. What changes is the ending.", "A free film of HfO2 with faces that come from the fluorite cube's {110}, 8 layers of cations thick, at its crystal's own lattice, with 3 × (O replaced by NH) on each face of the cell. What changes is the phase and its face.", "A free film of polar orthorhombic (Pca2₁) HfO2 with (011) faces, 8 layers of cations thick, at its crystal's own lattice, with n × (O replaced by NH) on each face of the cell. What changes is the number n.", "A free film of a compound in the phase polar orthorhombic (Pca2₁) with (011) faces, 8 layers of cations thick, at its crystal's own lattice, with 3 × (O replaced by NH) on each face of the cell. What changes is the compound."], "method": "Plane-wave PAW DFT in VASP 6.6.1, with static nuclei and a 600 eV cutoff, on a neutral periodic film of Hf16O26N6H6 with 14 Å of vacuum and a dipole correction. It was cut from the crystal's r²SCAN+rVV10 structure (indexed on a cell of 5.225, 5.015 and 5.038 Å at 90.0°, 90.0° and 90.0°), with a face of 5.225 × 7.108 Å at 90.0°. Energies are on a 2×1 k-mesh that is shifted off Γ. Levels are on a 2×2 one with Γ, which can miss a band's edge, and so are HSE06's energies, as differences from r²SCAN+rVV10's. One-shot HSE06 is HSE06's energy and levels on r²SCAN+rVV10's orbitals, without self-consistency. There is no vibrational energy, substrate or electrode. The learned potential PET-MAD, with an electrostatic term of ours, relaxed 1396 arrangements of a face on 1 cut of the crystal, with the inside held, and then 48 whole films. It also relaxed 4 starts made from the forms that like films take at another thickness or strain, in a smaller cell or in a like compound. This film comes from such a start. With steps from PET-MAD, r²SCAN+rVV10 relaxed 8 structures, and this is the lowest that keeps the phase. The others ended +0.03, -0.08, +0.08, +0.16, +0.24, +0.27 and +0.29 eV from it. No larger cell was searched, and no other phase unless this film or a like one fell into it. Every atom was free, with no symmetry. The other functionals' values are single points on that structure and on its crystal's. By our own marks, a film keeps its phase if at most a twentieth of its middle layers' bonds break, as few are new, and as vectors they lie within 0.35 Å of the crystal's on average. A bond that moves by over 1.2 Å counts as broken.", "known_errors": ["We have no measured energy for this sort of ending.", "The crystals' ionisation energies in HSE06, one-shot or self-consistent, against 9 from photoemission on oxides and GaN: 7% off on average (our mark is 10%), and 3 are too large in size; the changes between them are 71% off (mark 50%), and 24 of 27 go the right way. This missed our marks.", "A search with twice the effort, from another seed, found a lower form, by over 0.02 J/m², in 3 of 34 films with an ending or moved ions that keep their phase. The largest gain was 0.09 J/m², or 8% of their mean surface energy.", "The records give the forms so found, but a film with no such start may have missed as much.", "With hydrogen on the faces, the levels depend on which of several nearly tied arrangements is lowest. In 33 of our first 94 watered films with several forms, those within 0.1 eV of each other differed by over 0.5 eV in the vacuum's step, and by up to 1.9 eV, or 30% of an ionisation energy.", "In PBEsol, Quantum ESPRESSO's energies for each area differ from VASP's by 1.1% on average, in 82 of our bare films.", "On average over the 348 of our bare HfO2 films that had both, one-shot HSE06 differs from self-consistent HSE06 by 0.3% in the energy for each area, +0.05 eV (+0.6%) in the ionisation energy and +0.13 eV (+2.5%) in the gap.", "Another code, our DFT code, with its own PAW files, puts the polar, antipolar and tetragonal crystals' r²SCAN+rVV10 energies over the monoclinic's within 2.1 meV per cation of VASP's, and within 3.5%."], "doubts": ["Some of these results are doubtful; see the notes after them."], "thickness_at_the_crystal's_density_nm": 1.42, "r²SCAN+rVV10_phase": "Of the 81 bonds that its middle has as cut, it has broken 2, and it has made 2 new. As vectors they lie 0.32 Å from the crystal's. The coordination there is 6.5. So it keeps its phase. It is only metastable, as another film that was found lies 0.08 eV a cell (5 meV per cation) lower in r²SCAN+rVV10, at the same lattice. Of the 81 bonds that that one's middle has as cut, it has broken 3, and it has made 4 new. As vectors they lie 0.36 Å from the crystal's. The coordination there is 6.6. So it has left its phase, as it was cut. Of the compound's crystals that we calculated, each turned and strained to fit, the nearest to its middle is polar orthorhombic (Pca2₁), with the atoms a root-mean-square 0.36 Å off, and the next is rhombohedral (R3), at 0.39 Å. That is no close fit.", "energies": {"about": "The film's energy over that of its crystal and the gases, for the area of its two faces, so it's their mean. The cell takes up 6 NH3 and gives off 6 H2O, as free molecules at 0 K.", "excess_energy_J_per_m2": {"r²SCAN+rVV10": 3.395, "r²SCAN": 3.168, "PBEsol": 2.872, "LDA": 3.135, "one-shot HSE06": 2.897, "HSE06": 2.888, "spread_as_percent_of_the_main_value": 15}, "the_compound's_usual_phase": "monoclinic (P2₁/c)", "the_film's_energy_over_that_phase's_crystal_and_the_gases_meV_per_cation": {"r²SCAN+rVV10": 1028.6, "r²SCAN": 979.5, "PBEsol": 892.3, "LDA": 956.9, "one-shot HSE06": 911.4, "HSE06": 909.3}, "its_own_crystal's_part_of_that_meV_per_cation": {"r²SCAN+rVV10": 44.8, "r²SCAN": 61.7, "PBEsol": 60.0, "LDA": 48.6, "one-shot HSE06": 71.9, "HSE06": 72.4}, "coverage": "8.08 × (O replaced by NH) per nm²", "energy_of_the_change_from_the_bare_film_eV": {"for": "each (O replaced by NH)", "r²SCAN+rVV10": 0.958, "r²SCAN": 0.989, "PBEsol": 0.865, "LDA": 0.893, "one-shot HSE06": 0.902, "HSE06": 0.9, "methods_agree_on_the_sign": "yes"}}, "r²SCAN+rVV10_stress": {"about": "The film's stress beyond its crystal's, as the mean of its two faces. It's positive where a face would shrink, and x is along the cell's first axis.", "excess_stress_N_per_m": {"xx": 0.34, "yy": 6.63, "xy": 0.49}}, "r²SCAN+rVV10_polarisation": {"the_crystal's_bound_charge_by_formal_charges": "0.91 e on each face of the cell (39 μC/cm²), positive on the bottom", "cations'_mean_shift_against_the_anions_along_x_y_and_the_normal_A": {"in_the_crystal": [0.0, 0.204, -0.203], "in_the_film's_middle": [-0.031, 0.151, -0.042]}, "about_that_shift": "The film's is the crystal's, plus the mean change in each middle cation's offset from the centre of the 8 anions that are its nearest in the unstrained crystal.", "that_shift_in_the_middle_along_the_crystal's_as_percent_of_it": 47}, "levels_eV": {"the_top's_vacuum_over_the_bottom's": {"r²SCAN+rVV10": 0.86, "r²SCAN": 0.86, "PBEsol": 0.76, "LDA": 0.76, "HSE06": 0.92}, "about_the_edges": "Against the vacuum beside each face. The film's own edges are its last filled and first empty levels, wherever in the film they lie. The crystal's edges are those of the bulk, placed by the mean potential at the middle layers' cations, so they leave out surface states and confinement.", "the_film's_own_edges": {"r²SCAN+rVV10": {"top": {"ionisation_energy": 4.54, "electron_affinity": 1.78}, "bottom": {"ionisation_energy": 3.68, "electron_affinity": 0.92}, "gap": 2.76}, "one-shot HSE06": {"top": {"ionisation_energy": 5.17, "electron_affinity": 1.69}, "bottom": {"ionisation_energy": 4.31, "electron_affinity": 0.83}, "gap": 3.47}, "HSE06": {"top": {"ionisation_energy": 5.09, "electron_affinity": 1.78}, "bottom": {"ionisation_energy": 4.17, "electron_affinity": 0.86}, "gap": 3.3}}, "the_crystal's_edges": {"r²SCAN+rVV10": {"top": {"ionisation_energy": 5.78, "electron_affinity": 0.77}, "bottom": {"ionisation_energy": 4.92, "electron_affinity": -0.08}, "gap": 5.01}, "one-shot HSE06": {"top": {"ionisation_energy": 6.54, "electron_affinity": 0.27}, "bottom": {"ionisation_energy": 5.68, "electron_affinity": -0.59}, "gap": 6.27}, "HSE06": {"top": {"ionisation_energy": 6.45, "electron_affinity": 0.28}, "bottom": {"ionisation_energy": 5.54, "electron_affinity": -0.64}, "gap": 6.18}}, "change_in_the_crystal's_ionisation_energy_from_the_bare_film_as_the_faces'_mean": {"r²SCAN+rVV10": -1.0, "one-shot HSE06": -1.0, "HSE06": -1.05, "methods_agree_on_the_sign": "yes"}}, "r²SCAN+rVV10_structure": {"about": "Coordinations are Hoppe's effective ones, with their weighted bond lengths. An anion's charge is Bader's, with its hydrogens'. A face's anions are those down to 1.2 Å under its outer layer of cations.", "space_group_within_0.05_A": "P1", "its_cut_leaves_two_like_faces": false, "the_crystal": {"coordination": 6.8, "bond_A": 2.131, "bader_charge_e": 2.66, "anions": ["4 O on 3 cations at 2.10 Å, -1.32 e", "4 O on 4 cations at 2.17 Å, -1.34 e"]}, "layers_of_cations_from_the_top": {"coordination": [5.4, 6.6, 6.6, 6.5, 6.4, 6.7, 6.5, 5.6], "bond_A": [2.133, 2.164, 2.125, 2.119, 2.114, 2.159, 2.155, 2.143], "bader_charge_e": [2.53, 2.6, 2.64, 2.66, 2.65, 2.65, 2.6, 2.52]}, "spacings_between_them_A": [1.56, 1.88, 1.768, 1.711, 1.9, 1.861, 1.5], "their_changes_from_the_crystal's_percent": [-12.2, 5.8, -0.5, -3.7, 6.9, 4.7, -15.6], "each_face's_anions_and_any_foreign_ones_inside": {"top": ["1 NH on 3 cations at 2.25 Å, -1.22 e", "1 NH2 on 2 cations at 2.34 Å, -0.65 e", "3 O on 3 cations at 2.13 Å, -1.32 e"], "bottom": ["1 NH on 3 cations at 2.25 Å, -1.22 e", "1 NH2 on 2 cations at 2.36 Å, -0.66 e", "2 O on 3 cations at 2.13 Å, -1.34 e"], "inside": ["2 N on 4 cations at 2.15 Å, -1.69 e"]}, "cell_A": [[5.225, 0.0, 0.0], [0.0, 7.108, 0.0], [0.0, 0.0, 30.4]], "fractional_positions": {"H": "0.4049 0.9733 0.7705; 0.1385 0.9743 0.7421; 0.9077 0.4631 0.7339; 0.6457 0.7327 0.2588; 0.4093 0.2467 0.2559; 0.9064 0.7304 0.2295", "N": "0.3336 0.9772 0.7393; 0.7721 0.4719 0.7100; 0.2353 0.7713 0.6524; 0.7442 0.9603 0.3447; 0.2804 0.2455 0.2809; 0.8409 0.7344 0.2611", "O": "0.2952 0.4880 0.7071; 0.7687 0.9695 0.7035; 0.1677 0.2125 0.6635; 0.6592 0.2018 0.6435; 0.7375 0.7125 0.6412; 0.3518 0.4855 0.6006; 0.8774 0.4155 0.5892; 0.2762 0.0238 0.5863; 0.7777 0.9771 0.5820; 0.1831 0.7411 0.5363; 0.6641 0.6723 0.5361; 0.2394 0.2739 0.5268; 0.7320 0.2291 0.5211; 0.3458 0.9943 0.4796; 0.8472 0.9288 0.4725; 0.7701 0.4877 0.4688; 0.2664 0.5217 0.4647; 0.1346 0.2297 0.4258; 0.6653 0.7340 0.4136; 0.6626 0.2345 0.4067; 0.1570 0.7469 0.4014; 0.2572 0.4538 0.3559; 0.2475 0.0248 0.3538; 0.7576 0.5137 0.3467; 0.2701 0.7352 0.2971; 0.8047 0.2440 0.2908", "Hf": "0.4972 0.2317 0.7007; 0.5206 0.7278 0.6990; 0.0367 0.4992 0.6527; 0.9617 0.9856 0.6443; 0.4626 0.7637 0.5921; 0.5376 0.2513 0.5812; 0.0332 0.0189 0.5286; 0.9820 0.4970 0.5284; 0.5165 0.7434 0.4776; 0.4662 0.2670 0.4669; 0.9740 0.4895 0.4117; 0.9437 0.9872 0.4078; 0.4603 0.7472 0.3574; 0.5354 0.2323 0.3396; 0.0415 0.4856 0.2997; 0.0226 0.9913 0.2986"}}, "notes_on_the_results": {"doubts": ["By formal charges, the crystal's polarisation and any moved ions leave over 11 μC/cm² on each face. So its energy and stress include those of the field and the changed polarisation throughout it, and aren't its faces' own.", "The bare film that its change counts from is only metastable, 0.36 J/m² over one that has left the phase, in r²SCAN+rVV10.", "No barrier towards the lower film was calculated, so this one may only rest on a shoulder on the way there."]}, "run_times": ["a crystal's r²SCAN+rVV10 relaxation in VASP, with steps from PET-MAD, 6 runs (12 atoms): 264 to 519 s each on 8 vCPUs (AMD EPYC).", "a search of the faces with the learned potential PET-MAD, 5 runs (48 to 54 atoms): 299 to 532 s each on 16 vCPUs (AMD EPYC, Intel Xeon).", "a film's r²SCAN+rVV10 relaxation in VASP, with steps from PET-MAD, 15 runs (48 to 54 atoms): 479 to 2,194 s each on 16 vCPUs (AMD EPYC, Intel Xeon).", "relaxations with the learned potential PET-MAD, 4 runs (48 to 54 atoms): 50 to 75 s each on 8 vCPUs (AMD EPYC, Intel Xeon).", "a film's single points in VASP, in r²SCAN+rVV10, r²SCAN, PBEsol and the LDA, with Bader's charges by critic2, 2 runs (48 to 54 atoms): 600 to 773 s each on 16 vCPUs (AMD EPYC, Intel Xeon).", "a film's one-shot HSE06 single point in VASP, after one in r²SCAN+rVV10, 2 runs (48 to 54 atoms): 608 to 746 s each on 16 vCPUs (AMD EPYC, Intel Xeon).", "a film's HSE06 single point in VASP, after one in r²SCAN+rVV10, 2 runs (48 to 54 atoms): 3,185 to 4,595 s each on 32 vCPUs (AMD EPYC, Intel Xeon).", "a crystal's single points in VASP, in r²SCAN+rVV10, r²SCAN, PBEsol and the LDA, with Bader's charges by critic2, 2 runs (12 atoms): 138 to 257 s each on 8 vCPUs (AMD EPYC, Intel Xeon).", "a crystal's one-shot HSE06 single point in VASP, after one in r²SCAN+rVV10, 3 runs (12 atoms): 124 to 135 s each on 8 vCPUs (AMD EPYC, Intel Xeon).", "a crystal's HSE06 single point in VASP, after one in r²SCAN+rVV10, 3 runs (12 atoms): 583 to 711 s each on 32 vCPUs (AMD EPYC).", "a crystal's r²SCAN+rVV10 relaxation in VASP, with steps from PET-MAD, 3 runs (12 to 24 atoms): 415 to 482 s each on 16 vCPUs (AMD EPYC).", "a crystal's single points in VASP, in r²SCAN+rVV10, r²SCAN, PBEsol and the LDA, with Bader's charges by critic2 (12 atoms): 176 s on 16 vCPUs (AMD EPYC).", "a molecule's r²SCAN+rVV10 relaxation in VASP, and its single points in the other functionals, 2 runs (3 to 4 atoms): 344 to 457 s each on 16 vCPUs (AMD EPYC, Intel Xeon)."]}